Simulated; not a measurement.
{"formula": "I2Cl", "space_group": "C2", "property": "relaxed structure and formation energy", "method": {"name": "r²SCAN+rVV10", "program": "dft", "known_error": "On crystals of molecules or chains in our tests, it missed measured formation enthalpies by 0.07 eV per atom and volumes by 3% on average. Its competing phases and elements may have used any of our builds. Put on one zero, their energies agreed within 0.13 meV per atom in nine of ten, but about one magnetic run in fifty ended in another state."}, "notes": ["The values with spin–orbit coupling rest on a further run, with no atom moved. All the others leave it out.", "The hull is built from a list of measured and predicted phases of these elements, in the same method. Most of those were relaxed by a learned potential and then loosely by DFT, which in a few left the potential's cell as it was.", "A label such as I1 counts that element's sites, in the structure's order.", "The formation energy is relative to solid I₂ and Cl₂ molecules.", "Our list of phases has no other structure of this formula, so none was compared.", "The gap of a halide in r²SCAN+rVV10 is typically 25 to 35% too narrow, by our tests.", "With spin–orbit coupling a gap in r²SCAN+rVV10 is usually too narrow, so it needn't be nearer the real one than the gap without."], "caution": "Some of these results are doubtful; see the notes after them.", "values": {"formation_energy_eV_per_atom": -0.153, "energy_above_hull_meV_per_atom": 22, "cohesive_energy_eV_per_atom": 1.56, "band_gap_eV": 1.57, "gap_is_direct": false, "least_direct_gap_eV": 1.77, "density_g_per_cm3": 4.29, "volume_Å3_per_atom": 37.28, "magnetic_order": "none", "formation_energy_with_spin_orbit_eV_per_atom": -0.16, "band_gap_with_spin_orbit_eV": 1.39, "least_direct_gap_with_spin_orbit_eV": 1.59, "dimensions_of_bonding": 1, "is_polar": true, "nearest_neighbours_Å": {"I–Cl": 2.56, "I–I": 2.85}, "neighbours": {"I1": "2 I at 2.85 Å (97° apart)", "I2": "2 Cl at 2.56 Å (174° apart)", "I3": "1 Cl at 2.65 Å and 1 I at 2.85 Å (Cl–I–I 174°)", "Cl": "2 I at 2.56 and 2.65 Å (118° apart)"}, "lowest_mixture_of_other_formulas": [{"formula": "I3Cl", "space_group": "Pmmn", "share_of_atoms": 0.667, "formation_energy_eV_per_atom": -0.137, "structure_is_by_analogy": true}, {"formula": "ICl", "space_group": "P2_1/c", "share_of_atoms": 0.333, "formation_energy_eV_per_atom": -0.251, "structure_is_from": "the Materials Project"}], "energy_above_that_mixture_meV_per_atom": 22}, "structure": {"cell": {"a": 6.967, "b": 5.37, "c": 12.257, "beta": 102.66}, "sites": [["I", "2a", 0, 0, 0], ["I", "2b", 0, 0.3143, 0.5], ["I", "4c", 0.0743, 0.6469, 0.1782], ["Cl", "4c", 0.1605, 0.2906, 0.3312]], "relaxed_in": "r²SCAN+rVV10", "before_relaxation": {"source": "a calculated one from the Open Quantum Materials Database", "space_group": "C2", "cell": {"a": 8.934, "b": 5.129, "c": 12.4, "beta": 92.34}, "sites": [["I", "2a", 0, 0, 0], ["I", "2b", 0, 0.391, 0.5], ["I", "4c", 0.086, 0.6685, 0.1775], ["Cl", "4c", 0.1821, 0.3772, 0.3448]]}}, "notes_on_the_results": {"notes": ["DFT reaches this structure both by itself and after a learned potential has taken the relaxation's first steps. No distortion of lower symmetry was looked for, except any that an order of spins or orbitals brings, so the crystal may be unstable against one.", "The crystal's relaxation moved far from the starting structure.", "The strongest bonds, judged by their lengths, form chains, and the shortest contact between those is I–Cl at 3.78 Å.", "No moments survive from a start with parallel spins.", "The band gap is indirect, from the zone-boundary point k = (1, 0, −0.5) to Γ. The least direct gap lies at a point near k = (0.75, 0, 0.13). Here k is in the reciprocal axes of the conventional cell."]}, "run_times": {"relaxation_and_ground_state": ["The learned potential PET-MAD, first guess at the structure, which DFT may not use (6 atoms): 18 s on 4 vCPUs (AMD EPYC).", "r²SCAN+rVV10 single point, 3 runs (6 atoms): from 9 s (30 k-points) to 35 s (30 k-points, spin-polarised) on 4 vCPUs (Intel Xeon), summing to 79 s.", "r²SCAN+rVV10 relaxation, 3 runs (6 atoms): from 24 s (30 k-points, 6 steps) to 55 s (48 k-points, 11 steps) on 4 vCPUs (Intel Xeon), summing to 2.2 min.", "r²SCAN+rVV10 relaxation (6 atoms, 192 k-points, 2 steps): 15 s on 16 vCPUs (Intel Xeon).", "r²SCAN+rVV10 single point with band energies, 3 runs (6 atoms, 50 k-points): from 13 s (bands at 10 k-points) to 22 s (bands at 42 k-points) on 4 vCPUs (Intel Xeon), summing to 57 s.", "r²SCAN+rVV10+SOC single point with band energies, 2 runs (6 atoms, 30 k-points): 6 s (bands at 13 k-points) and 18 s (with a search for the band edges over many further k-points) on 16 vCPUs (Intel Xeon).", "Together these used 29 vCPU-minutes."]}}